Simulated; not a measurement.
{"step": "CH3CHCH* → CH3CCH* + H*", "face": "CoSi₂(110)", "about": "Part of a network of reactions for the thermal atomic layer deposition of CoSi2 on itself. The slab was cut from the crystal at rev-vdW-DF2's lattice (a = 5.349 Å), and is 7.6 Å thick, with its lowest 60% of atoms held and Co and Si outermost. In rev-vdW-DF2 its surface energy is 16% above that of the lowest face that was tried, (111), at chemical potentials midway between those of the film's equilibria with its two neighbouring solids. In rev-vdW-DF2's tests of this slab with Cl, CO and an adatom, a finer k-mesh than the energies' moved an energy of adsorption by up to 0.03 eV (1.8%), a wider cell (where the site was the same) by 0.02 eV (1.3%), and more held layers by 0.03 eV (1.8%), where the percentages are of those energies' mean size.", "method": "Plane-wave PAW DFT in our DFT code. rev-vdW-DF2 made the structures and vibrations, from starts that learned potentials proposed, and r²SCAN+rVV10, optB88-vdW and RPBE are single points on those structures. optB88-vdW is close kin to rev-vdW-DF2, so their agreement shows little, and RPBE has no dispersion, so it binds large fragments too weakly. A star marks what is adsorbed. Each fragment is alone in its cell on a clean face, where a film that grows is crowded and rough. Energies are electronic, with no zero-point energy unless they say so. The slab is Co30Si60, with its lowest 54 atoms held, in a cell of 1.21 nm² by 25 Å, with a dipole correction. Its k-mesh is 2×2 shifted for structures and 3×3 shifted for energies, which are extrapolated from a Gaussian smearing of 0.2 eV. Each energy had a search for lower electronic states. rev-vdW-DF2's also tested for a magnet, and the other methods have spin only where it found one. Wavenumbers are with the slab held still, so by the reduced mass the stretch of a bond to one of its atoms is too low, by up to about half where that atom is much the lighter. Reactants and products are each at their lowest found, and apart, from runs that aren't among those timed here. Atoms count as bonded within 1.22 times the sum of their covalent radii plus 0.1 Å, and hollows of different stacking aren't told apart.", "search": "The learned potential PET-MAD began 18 scans and 40 guesses with the bonds half made, and refined the lowest, which it also tried at 24 other places. Another learned potential climbed from 32 copies of the lowest tops. DFT tried 3 of the lowest paths, and a lower one may exist. Moves between sites and conformers are taken to be faster than the step. One calculator jumped between all these structures, which is the likely cause of any warning on its trajectory's energy.", "known_errors": ["Against 15 barriers of small molecules on Ru, Rh, Ir and NiAl, derived from measurements (three are those of functionals that match molecular beams, one of them RPBE), the mean absolute error was 0.41 eV (46% of the mean size) in rev-vdW-DF2, 0.50 (55%) in r²SCAN+rVV10, 0.35 (39%) in optB88-vdW and 0.16 (18%) in RPBE. On average rev-vdW-DF2 put the 7 from the gas 0.56 eV (77%) too low, the 5 splittings on the surface 0.29 eV (31%) too low and the 3 recombinations 0.28 eV (22%) too high. In rev-vdW-DF2, 29 differences between them of over 0.2 eV (0.87 on average) were 58% off, and 86% had the right sign. So rev-vdW-DF2 missed our pass mark (0.2 eV and 25%, with differences under 50% off and 85% right in sign). RPBE met it. Trends between faces are barely tested. No measured case had a halogen, a precursor or a large ligand, or was on Mo or a silicide.", "A random 162 steps were searched again on PET-MAD alone, about three times as hard and from another seed. In rev-vdW-DF2 its top was over 0.1 eV lower (about 14% of a typical barrier) in 24, and that much higher in 11. Only 10 of the lower ones were converged saddles that lead to the products, and those were at most 0.5 eV lower.", "As a test of the program alone, VASP made r²SCAN+rVV10 single points on the same structures for 1099 steps of smaller fragments without spin. Its barriers differed from our DFT code's by a mean 0.004 eV (0.6% of their mean size), and by at most 0.03."], "outcome": "The top is a saddle that was converged on DFT's forces, with a negative curvature along its mode. DFT relaxations from its two sides gave the structures before and after it. Those could stop at 0.05 eV/Å, so either may be a shelf and no true minimum.", "top_above_the_reactants_eV": {"rev-vdW-DF2": 0.77, "r²SCAN+rVV10": 0.69, "optB88-vdW": 0.85, "RPBE": 0.86, "range": "0.17 eV, 21% of their mean size (0.16 eV without RPBE)"}, "reaction_energy_eV": {"rev-vdW-DF2": 0.15, "r²SCAN+rVV10": -0.06, "optB88-vdW": 0.21, "RPBE": 0.28, "range": "0.34 eV, 194% of their mean size (0.27 eV without RPBE)", "signs": "differ"}, "rates": {"about": "By transition-state theory, at kT/h over the highest in free energy of the top and the two sides, with no tunnelling, diffusion or count of equivalent paths. Where two fragments meet, a constant is per site, and is to be multiplied by both coverages. The adsorbate's atoms vibrate harmonically on a rigid slab, with imaginary modes and those under 50 cm⁻¹ raised to that, which understates the entropy of what is loosely bound.", "°C": [200, 300, 400], "forward": {"rev-vdW-DF2_zero_point_change_to_the_top_eV": -0.14, "rev-vdW-DF2_prefactor_over_the_top_at_300_°C_per_s": "2.3e+12", "log10_rate_constant_per_s": {"rev-vdW-DF2": [5.6, 6.8, 7.7], "r²SCAN+rVV10": [6.5, 7.5, 8.3], "optB88-vdW": [4.8, 6.1, 7.1], "RPBE": [4.7, 6.1, 7.0], "range": [1.8, 1.4, 1.3], "range_without_RPBE": [1.7, 1.4, 1.2]}}, "backward": {"rev-vdW-DF2_zero_point_change_to_the_top_eV": -0.02, "rev-vdW-DF2_prefactor_over_the_top_at_300_°C_per_s": "4.9e+12", "log10_rate_constant_per_s": {"rev-vdW-DF2": [6.2, 7.4, 8.2], "r²SCAN+rVV10": [4.8, 6.2, 7.2], "optB88-vdW": [6.0, 7.2, 8.1], "RPBE": [6.7, 7.8, 8.5], "range": [1.9, 1.6, 1.3], "range_without_RPBE": [1.4, 1.2, 1.0]}}}, "in_rev-vdW-DF2": {"apart": {"CH3CHCH*": "C to 1 Co and 1 Si; C to 1 Co", "CH3CCH*": "C to 1 Co and 1 Si (×2)", "H*": "H to 1 Co and 1 Si"}, "along_the_path": {"before": {"eV_against_the_top_on_the_structures_mesh": -0.02, "parting_C3–H4_Å": 1.25, "bonded": "C to 1 Co and 1 Si (×2); H to 1 Co"}, "top": {"eV_against_the_top_on_the_structures_mesh": 0.0, "parting_C3–H4_Å": 1.42, "bonded": "C to 1 Co and 1 Si (×2); H to 1 Co"}, "after": {"eV_against_the_top_on_the_structures_mesh": -0.28, "parting_C3–H4_Å": 2.16, "bonded": "C to 1 Co and 1 Si (×2); H to 1 Co and 1 Si"}}, "at_the_top": {"bonds_to_the_slab_Å": {"C1–Si(s)": [1.86], "C1–Co(s)": [2.02], "C3–Si(s)": [1.96], "C3–Co(s)": [2.05], "H4–Co(s)": [1.57]}, "own_bonds_Å": {"C1–H2": 1.1, "C1–C3": 1.46, "C3–C5": 1.52, "C5–H6": 1.1, "C5–H7": 1.1, "C5–H8": 1.1}, "bader_charge_e": -1.42, "bader_charges_e": {"C1": -0.85, "H2": 0.05, "C3": -0.67, "H4": -0.06, "C5": 0.05, "H6": 0.02, "H7": 0.01, "H8": 0.01}, "work_function_eV": {"clean": 5.09, "with_it": 4.61}, "d_band_centre_of_the_bonded_atoms_when_clean_eV": -1.17, "largest_move_of_a_slab_atom_Å": 0.3, "wavenumbers_cm-1": "432i 147 189 226 310 394 452 493 647 705 777 913 1016 1026 1133 1207 1354 1430 1432 1796 2929 2998 3011 3031", "structure_Å": "C1 0.00 0.00 1.49; H2 -0.72 0.17 2.30; C3 1.38 0.48 1.60; H4 1.41 1.83 1.17; C5 2.02 0.80 2.94; H6 2.28 -0.14 3.44; H7 2.94 1.40 2.82; H8 1.32 1.36 3.58; Co(s) 0.35 1.42 0.09; Si(s) -0.17 -1.12 0.02; Si(s) 2.29 -0.32 0.06"}}, "run_times": ["a search for a fragment's poses with the learned potential PET-MAD (98 atoms): 831 s on 16 vCPUs (AMD EPYC).", "a search for a step's saddles with the learned potential PET-MAD (98 atoms): 2,134 s on 16 vCPUs (Intel Xeon).", "rev-vdW-DF2 search for a saddle and its ends in our DFT code, with the learned potential PET-MAD choosing the steps (98 atoms): 984 s on 16 vCPUs (Intel Xeon).", "rev-vdW-DF2 relaxation of a slab in our DFT code (90 atoms): 25 s on 16 vCPUs (AMD EPYC).", "rev-vdW-DF2 single point on a slab in our DFT code, with a search for lower electronic states, 3 runs (90 to 98 atoms): 59 to 470 s each on 16 vCPUs (AMD EPYC, Intel Xeon).", "r²SCAN+rVV10 single point on a slab in our DFT code, with a search for lower electronic states, 2 runs (90 to 98 atoms): 132 to 209 s each on 16 vCPUs (AMD EPYC).", "optB88-vdW single point on a slab in our DFT code, with a search for lower electronic states, 2 runs (90 to 98 atoms): 154 to 162 s each on 16 vCPUs (Intel Xeon).", "RPBE single point on a slab in our DFT code, with a search for lower electronic states, 2 runs (90 to 98 atoms): 38 to 107 s each on 16 vCPUs (AMD EPYC, Intel Xeon).", "searches for saddles and their ends with a learned potential, and not DFT (98 atoms): 20 s on one shared H100.", "rev-vdW-DF2 force constants of an adsorbate by finite differences in our DFT code, 2 runs (98 atoms): 311 to 780 s each on 16 vCPUs (AMD EPYC, Intel Xeon)."]}